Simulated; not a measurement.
{"formula": "Pr4Si3S12", "space_group": "R3c", "property": "large polarons", "method": {"name": "r²SCAN, by Fröhlich's model and Feynman's solution of it, from the band masses, the Born charges and the vibrations at Γ", "program": "our DFT code", "known_error": "In our tests on six simple semiconductors and halides, the electrons' coupling lay within 20% of the value that follows from measurements in five (listed by Devreese, arXiv:cond-mat/0004497) and was half of it in CuCl (whose measured phonon we took from memory), and holes, edges of d or f bands and compounds of Pb, Bi or Po weren't tested; none of those tests used our PAW files with 4f in the core."}, "notes": ["With 4f held in the core, the band edges are those of the other electrons, and the real crystal may have a 4f level between them.", "Masses are in electron masses, at the polar phonons' energy from each band edge, and α is the Fröhlich coupling. The model leaves out short-range forces, which can trap a carrier whatever its α.", "The remaining notes are on the crystal's structure and ground state.", "A real form can lie above another if it is made at high pressure or temperature. DFT can also misrank two forms, as r²SCAN puts rutile above anatase, and hcp Co above bcc.", "Pr is calculated as trivalent, with its 4f electrons held in the core, so their moment and levels are left out. Its PAW file is pslibrary's, regenerated with an added f projector that was set by agreement with VASP.", "The gap in r²SCAN is usually too narrow, but the 4f levels that are left out, above all Pr's and Tb's, can really lie inside a wide gap, and make the real one narrower still."], "caution": "Some of these results are doubtful; see the notes after them.", "values": {"electron_frohlich_coupling": null, "electron_polaron_binding_meV": null, "electron_polaron_mass_m_e": null, "hole_frohlich_coupling": null, "hole_polaron_binding_meV": null, "hole_polaron_mass_m_e": null, "mean_longitudinal_polar_phonon_meV": null}, "structure": {"cell": {"a": 19.301, "c": 8.021}, "sites": [["Pr", "6a", 0, 0, 0], ["Pr", "18b", 0.0034, 0.232, 0.2079], ["Si", "18b", 0.1476, 0.4673, 0.3237], ["S", "18b", 0.0002, 0.2674, 0.8486], ["S", "18b", 0.0832, 0.2015, 0.5077], ["S", "18b", 0.1257, 0.0602, 0.7498], ["S", "18b", 0.1537, 0.3813, 0.1702]], "relaxed_in": "r²SCAN", "starting_structure": "a calculated one from the Materials Project"}, "ground_state": {"method": "r²SCAN", "program": "our DFT code", "energy_above_hull_meV_per_atom": 14, "magnetic_order_without_4f_moments": "none"}, "notes_on_the_results": {"notes": ["A polar vibration is so soft that the coupling depends on small errors in the forces. The lowest polar one lies at 22 cm⁻¹, and its kinetic energy is 74% Pr and 23% S. Adding (2.5 meV)² to the square of each vibration's energy changes the coupling by more than our limit of 8%.", "ε∞ is 6.22 and ε₀ is 22.2, and 1/ε∞ − 1/ε₀, as a mean over directions, is 0.115. The longitudinal polar modes that screen most lie between 4 and 70 meV. One mean stands for them only roughly. Of all this, only ε∞ counts as a value.", "Electrons, at Γ: the conductivity mass is 1.4, and α uses ⟨√m⟩² = 2.0. Summed over the polar modes, α is 5.21, and with a mean phonon of 18 meV the length √(ħ/2mω) is 10.3 Å. The polaron is bound by 101 meV, and its mass is 23. With the band's anisotropy, the coupling is taken to add to the polaron's mass as α = 7.20 would in a round band. By direction and band, the masses run from about 0.55 to 5.5 or more, so one mass stands for them only roughly. The polaron's mass is unsure, since at so strong a coupling it rises steeply with any error in α, and the carrier may trap itself. None of these numbers for the electrons counts as a value, since they rest on that soft vibration.", "Holes, at Γ: the conductivity mass is 2.6, and α uses ⟨√m⟩² = 2.8. Summed over the polar modes, α is 6.00, and with a mean phonon of 18 meV the length √(ħ/2mω) is 8.6 Å. The polaron is bound by 123 meV, and its mass is 28. With the band's anisotropy, the coupling is taken to add to the polaron's mass as α = 6.65 would in a round band. By direction and band, the masses run from about 1.3 to 4.2 or more, so one mass stands for them only roughly. The polaron's binding and mass are unsure, since so strongly coupled a carrier may well trap itself and hop, which a large polaron's model doesn't describe. None of these numbers for the holes counts as a value, since they rest on that soft vibration.", "The remaining notes are on the crystal's structure and ground state.", "The crystal lies 14 meV per atom above another structure of this formula, one built by analogy with a form of Gd₄Si₃S₁₂, in space group P2_1/c."]}, "run_times": {"this_property": ["Our DFT code, r²SCAN DFPT Γ-point phonons, permittivity and Born charges with their ground state (38 atoms, 28 k-points, 192-point k-mesh for the field's response in a reduced basis): 72 min on 32 vCPUs (Intel Xeon).", "Our DFT code, r²SCAN single point with band energies (38 atoms, 3×3×3 k-mesh, bands at 56 k-points): 1.9 min on 16 vCPUs (Intel Xeon).", "Together these used 39 vCPU-hours."]}}